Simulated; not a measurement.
{"formula": "KNbF6", "space_group": "P4_2/mcm", "property": "electronic permittivity and Born charges", "method": {"name": "HSE06 perturbation theory, with the ions held, on the structure from r²SCAN", "program": "dft", "known_error": "In our tests of HSE06 on 19 crystals without moments, the electronic permittivity was typically 2% from the measured one, and at worst 35% too low."}, "notes": ["The indices and the reflectance, at normal incidence, hold well below the gap and above the vibrations, and the polarisability is by Clausius and Mossotti's relation. A single permittivity is a mean over directions, and the single index and the reflectance follow from the mean electronic permittivity. The principal indices are listed lowest first, and the birefringence is their spread.", "Tensors have x along a and y in the plane of a and b, and a Born tensor is that of the atom at its site's listed position, with a row for each direction of the field. An element's sites are numbered in the structure's order.", "The structure's stability wasn't tested in HSE06.", "The remaining notes are on the crystal's structure and ground state.", "The gap of a halide in r²SCAN is typically 25 to 35% too narrow, by our tests."], "values": {"electronic_permittivity": 2.0, "refractive_index": 1.41, "principal_refractive_indices": [1.411, 1.411, 1.418], "birefringence": 0.007, "reflectance_below_the_gap": 0.029, "electronic_polarisability_Å3_per_formula_unit": 7.98, "electronic_permittivity_tensor": [[1.99, 0, 0], [0, 1.99, 0], [0, 0, 2.01]], "born_charges_e": [{"site": "K", "mean": 1.3, "tensor": [[1.33, 0, 0], [0, 1.33, 0], [0, 0, 1.24]]}, {"site": "Nb", "mean": 5.0, "tensor": [[4.91, -0.04, 0], [-0.04, 4.91, 0], [0, 0, 5.19]]}, {"site": "F1", "mean": -1.04, "tensor": [[-1.25, -0.67, 0], [-0.67, -1.25, 0], [0, 0, -0.62]]}, {"site": "F2", "mean": -1.06, "tensor": [[-0.94, -0.4, -0.49], [-0.4, -0.94, -0.49], [-0.53, -0.53, -1.3]]}]}, "structure": {"cell": {"a": 5.262, "c": 9.673}, "sites": [["K", "2b", 0, 0, 0.25], ["Nb", "2c", 0.5, 0.5, 0], ["F", "4i", 0.2429, 0.2429, 0], ["F", "8o", 0.3181, 0.3181, 0.362]], "relaxed_in": "r²SCAN", "starting_structure": "a calculated one from the Materials Project"}, "ground_state": {"method": "r²SCAN", "program": "dft", "energy_above_hull_meV_per_atom": 0, "magnetic_order": "none"}, "notes_on_the_results": {"notes": ["The remaining notes are on the crystal's structure and ground state.", "The crystal's relaxation began in space group P-4c2 with 16 atoms in the primitive cell, and ended within 0.03 Å of the higher symmetry of space group P4_2/mcm."]}, "run_times": {"this_property": ["HSE06 single point (16 atoms, 8 k-points): 9 s on 16 vCPUs (AMD EPYC).", "HSE06 DFPT permittivity and Born charges with their ground state (16 atoms, 8 k-points, further k-points of its own for the field's response): 30 s on 16 vCPUs (AMD EPYC).", "Together these used 10 vCPU-minutes."]}}